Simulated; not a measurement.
{"series": "Zr on Ge in rutile GeO₂", "what_changes": "the dopant's concentration, and with it the shape of its ordered array", "about": "These values are gathered from the members' own records, and the series may have further members that aren't given here. A pair of members is compared in the methods that have both. The methods disagree on it if two put it in opposite orders, each by more than any stated margin, and it's otherwise too close to tell if one is within that margin. Signs are counted likewise. A percentage is null where the mean size is within the margin. Agreement between methods doesn't show that they're right.", "quantities": [{"quantity": "free electrons for each dopant, with holes negative", "methods_and_checks": ["Plane-wave PAW calculations in VASP 6.6.1 (our patched build) of ordered supercells with the undoped lattice, on r²SCAN's structures (with rVV10 in a layered host), with no spin–orbit coupling. Our own script unfolds their bands onto the host's."], "members": [{"member": "2.08% of the Ge sites (7.5×10²⁰ cm⁻³)", "r²SCAN": 0.0, "TASK": 0.0, "LAK": 0.0}, {"member": "4.17% of the Ge sites (1.5×10²¹ cm⁻³)", "HSE06": 0.0, "r²SCAN": 0.0, "TASK": 0.0, "LAK": 0.0}, {"member": "6.25% of the Ge sites (2.2×10²¹ cm⁻³)", "HSE06": 0.0, "r²SCAN": 0.0, "TASK": 0.0, "LAK": 0.0}], "agreement": {"margin": 0.15, "all methods": {"on_each_member's_sign": {"agree": 0, "disagree": 0, "too_close_to_tell": 3}, "on_each_pair's_order": {"agree": 0, "disagree": 0, "too_close_to_tell": 3}}, "TASK against r²SCAN": {"on_each_member's_sign": {"agree": 0, "disagree": 0, "too_close_to_tell": 3}, "on_each_pair's_order": {"agree": 0, "disagree": 0, "too_close_to_tell": 3}, "mean_difference": 0.0, "mean_absolute_difference_as_percent_of_the_mean_size": null, "mean_absolute_difference_in_changes_between_members_as_percent_of_their_mean_size": null}, "LAK against r²SCAN": {"on_each_member's_sign": {"agree": 0, "disagree": 0, "too_close_to_tell": 3}, "on_each_pair's_order": {"agree": 0, "disagree": 0, "too_close_to_tell": 3}, "mean_difference": 0.0, "mean_absolute_difference_as_percent_of_the_mean_size": null, "mean_absolute_difference_in_changes_between_members_as_percent_of_their_mean_size": null}, "HSE06 against r²SCAN": {"on_each_member's_sign": {"agree": 0, "disagree": 0, "too_close_to_tell": 2}, "on_each_pair's_order": {"agree": 0, "disagree": 0, "too_close_to_tell": 1}, "mean_difference": 0.0, "mean_absolute_difference_as_percent_of_the_mean_size": null, "mean_absolute_difference_in_changes_between_members_as_percent_of_their_mean_size": null}}}, {"quantity": "the gap between the cell's own filled and empty bands, at the undoped lattice, in eV", "methods_and_checks": ["Plane-wave PAW calculations in VASP 6.6.1 (our patched build) of ordered supercells with the undoped lattice, on r²SCAN's structures (with rVV10 in a layered host), with no spin–orbit coupling. Our own script unfolds their bands onto the host's. It's over the k-points that were run, and counts the dopant's own bands. It's negative where they overlap, and isn't given where the carriers are clearly free or a band is partly filled."], "members": [{"member": "2.08% of the Ge sites (7.5×10²⁰ cm⁻³)", "r²SCAN": 2.57, "TASK": 3.497, "LAK": 2.987}, {"member": "4.17% of the Ge sites (1.5×10²¹ cm⁻³)", "HSE06": 3.956, "r²SCAN": 2.692, "TASK": 3.622, "LAK": 3.11}, {"member": "6.25% of the Ge sites (2.2×10²¹ cm⁻³)", "HSE06": 4.052, "r²SCAN": 2.792, "TASK": 3.718, "LAK": 3.21}], "agreement": {"margin": 0.01, "all methods": {"on_each_member's_sign": {"agree": 3, "disagree": 0}, "on_each_pair's_order": {"agree": 3, "disagree": 0}}, "TASK against r²SCAN": {"on_each_member's_sign": {"agree": 3, "disagree": 0}, "on_each_pair's_order": {"agree": 3, "disagree": 0}, "mean_difference": 0.928, "mean_absolute_difference_as_percent_of_the_mean_size": 34.6, "mean_absolute_difference_in_changes_between_members_as_percent_of_their_mean_size": 1.8}, "LAK against r²SCAN": {"on_each_member's_sign": {"agree": 3, "disagree": 0}, "on_each_pair's_order": {"agree": 3, "disagree": 0}, "mean_difference": 0.418, "mean_absolute_difference_as_percent_of_the_mean_size": 15.6, "mean_absolute_difference_in_changes_between_members_as_percent_of_their_mean_size": 0.5}, "HSE06 against r²SCAN": {"on_each_member's_sign": {"agree": 2, "disagree": 0}, "on_each_pair's_order": {"agree": 1, "disagree": 0}, "mean_difference": 1.26, "mean_absolute_difference_as_percent_of_the_mean_size": 46.0, "mean_absolute_difference_in_changes_between_members_as_percent_of_their_mean_size": 4.0}}}, {"quantity": "the change in the gap between the host's band edges, at the undoped lattice, in eV", "methods_and_checks": ["Plane-wave PAW calculations in VASP 6.6.1 (our patched build) of ordered supercells with the undoped lattice, on r²SCAN's structures (with rVV10 in a layered host), with no spin–orbit coupling. Our own script unfolds their bands onto the host's. None of these functionals has the carriers' dynamical screening, which narrows a real doped crystal's gap, and only the hybrid has part of their exchange. The gap's narrowing by carriers missed our check: for Si in β-Ga₂O₃ and Zn in GaAs, HSE06 gave only about 12% of that inferred from measurements, and the meta-GGAs about 5%. For 11 isovalent dopants in tetrahedral hosts and In₂O₃, HSE06's change of gap, with the lattice free, always had the measured sign, and a median error of 0.02 eV, or 18% (15 to 34% in the meta-GGAs). It missed our check on the differences between one host's dopants. The array's shape matters. For 147 dopants in two shapes of cell, scaled to one concentration, r²SCAN's change of gap differed by a median of 0.012 eV (28% of it), and for one in ten by over 0.04 eV, or more than its own size. The edges are the host's own, at Γ and at Γ, and each is the mean of any states that the dopant splits, at one k-point of the cell. Its own states, a split-off one or another valley may lie further into the gap."], "members": [{"member": "2.08% of the Ge sites (7.5×10²⁰ cm⁻³)", "r²SCAN": 0.117, "TASK": 0.119, "LAK": 0.118}, {"member": "4.17% of the Ge sites (1.5×10²¹ cm⁻³)", "HSE06": 0.235, "r²SCAN": 0.239, "TASK": 0.236, "LAK": 0.24}, {"member": "6.25% of the Ge sites (2.2×10²¹ cm⁻³)", "HSE06": 0.334, "r²SCAN": 0.339, "TASK": 0.34, "LAK": 0.343}], "agreement": {"margin": 0.01, "all methods": {"on_each_member's_sign": {"agree": 3, "disagree": 0}, "on_each_pair's_order": {"agree": 3, "disagree": 0}}, "TASK against r²SCAN": {"on_each_member's_sign": {"agree": 3, "disagree": 0}, "on_each_pair's_order": {"agree": 3, "disagree": 0}, "mean_difference": 0.0, "mean_absolute_difference_as_percent_of_the_mean_size": 0.9, "mean_absolute_difference_in_changes_between_members_as_percent_of_their_mean_size": 2.3}, "LAK against r²SCAN": {"on_each_member's_sign": {"agree": 3, "disagree": 0}, "on_each_pair's_order": {"agree": 3, "disagree": 0}, "mean_difference": 0.002, "mean_absolute_difference_as_percent_of_the_mean_size": 0.9, "mean_absolute_difference_in_changes_between_members_as_percent_of_their_mean_size": 1.4}, "HSE06 against r²SCAN": {"on_each_member's_sign": {"agree": 2, "disagree": 0}, "on_each_pair's_order": {"agree": 1, "disagree": 0}, "mean_difference": -0.0045, "mean_absolute_difference_as_percent_of_the_mean_size": 1.6, "mean_absolute_difference_in_changes_between_members_as_percent_of_their_mean_size": 1.0}}}, {"quantity": "the change in the gap once the lattice is free, in eV", "methods_and_checks": ["Plane-wave PAW calculations in VASP 6.6.1 (our patched build) of ordered supercells with the undoped lattice, on r²SCAN's structures (with rVV10 in a layered host), with no spin–orbit coupling. Our own script unfolds their bands onto the host's. None of these functionals has the carriers' dynamical screening, which narrows a real doped crystal's gap, and only the hybrid has part of their exchange. The gap's narrowing by carriers missed our check: for Si in β-Ga₂O₃ and Zn in GaAs, HSE06 gave only about 12% of that inferred from measurements, and the meta-GGAs about 5%. For 11 isovalent dopants in tetrahedral hosts and In₂O₃, HSE06's change of gap, with the lattice free, always had the measured sign, and a median error of 0.02 eV, or 18% (15 to 34% in the meta-GGAs). It missed our check on the differences between one host's dopants. The array's shape matters. For 147 dopants in two shapes of cell, scaled to one concentration, r²SCAN's change of gap differed by a median of 0.012 eV (28% of it), and for one in ten by over 0.04 eV, or more than its own size. The edges are the host's own, at Γ and at Γ, and each is the mean of any states that the dopant splits, at one k-point of the cell. Its own states, a split-off one or another valley may lie further into the gap. To that is added the undoped host's change of gap, in r²SCAN, under the strain that would free the doped cell."], "members": [{"member": "2.08% of the Ge sites (7.5×10²⁰ cm⁻³)", "r²SCAN": 0.003, "TASK": 0.004, "LAK": 0.004}, {"member": "4.17% of the Ge sites (1.5×10²¹ cm⁻³)", "HSE06": 0.004, "r²SCAN": 0.007, "TASK": 0.005, "LAK": 0.009}, {"member": "6.25% of the Ge sites (2.2×10²¹ cm⁻³)", "HSE06": -0.015, "r²SCAN": -0.009, "TASK": -0.008, "LAK": -0.005}], "agreement": {"margin": 0.01, "all methods": {"on_each_member's_sign": {"agree": 0, "disagree": 0, "too_close_to_tell": 3}, "on_each_pair's_order": {"agree": 1, "disagree": 0, "too_close_to_tell": 2}}, "TASK against r²SCAN": {"on_each_member's_sign": {"agree": 0, "disagree": 0, "too_close_to_tell": 3}, "on_each_pair's_order": {"agree": 2, "disagree": 0, "too_close_to_tell": 1}, "mean_difference": 0.0, "mean_absolute_difference_as_percent_of_the_mean_size": null, "mean_absolute_difference_in_changes_between_members_as_percent_of_their_mean_size": 18.8}, "LAK against r²SCAN": {"on_each_member's_sign": {"agree": 0, "disagree": 0, "too_close_to_tell": 3}, "on_each_pair's_order": {"agree": 1, "disagree": 0, "too_close_to_tell": 2}, "mean_difference": 0.00233, "mean_absolute_difference_as_percent_of_the_mean_size": null, "mean_absolute_difference_in_changes_between_members_as_percent_of_their_mean_size": 18.7}, "HSE06 against r²SCAN": {"on_each_member's_sign": {"agree": 0, "disagree": 0, "too_close_to_tell": 2}, "on_each_pair's_order": {"agree": 1, "disagree": 0}, "mean_difference": -0.0045, "mean_absolute_difference_as_percent_of_the_mean_size": null, "mean_absolute_difference_in_changes_between_members_as_percent_of_their_mean_size": 18.8}}}, {"quantity": "the lattice's mean linear strain over the dopants' density, in Å³", "methods_and_checks": ["r²SCAN in VASP 6.6.1 (our patched build): the stress of an ordered supercell, relaxed at the undoped lattice, over the host's stiffness. Against measured lattices, for 17 dopants in Si, Ge, diamond, GaAs, GaSb and two oxides, the median error in the strain over the dopants' density was 0.25 Å³, or 9%, with every sign right, which passed our check. In those oxides, Nb's in SrTiO₃ was 1% too large, and Sn's in In₂O₃ 37% too small. It has no layered host."], "members": [{"member": "2.08% of the Ge sites (7.5×10²⁰ cm⁻³)", "r²SCAN": 3.61}, {"member": "4.17% of the Ge sites (1.5×10²¹ cm⁻³)", "r²SCAN": 3.66}, {"member": "6.25% of the Ge sites (2.2×10²¹ cm⁻³)", "r²SCAN": 3.67}]}]}